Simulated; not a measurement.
{"material": "amorphous Ta₀.₆Al₀.₄O₁.₈N₀.₂ on GaN", "family": "amorphous insulators on GaN and silicon carbide", "design": {"channel": "GaN", "host": "Ta", "guest": "Al", "share": 0.4, "nitrogen": 0.1}, "what": "one cell of amorphous Ta₀.₆Al₀.₄O₁.₈N₀.₂", "formula": "Al14Ta21N7O63", "method": "Quenched from the melt with the learned potential PET-MAD, which also gave the vibrations, and relaxed with its cell in r²SCAN (our DFT code). The gap with vibrations is from one snapshot, so its difference from the gap at rest is noisy. A gap is at Γ. It passes over one filled level for every 20 anions, and up to as many empty ones that are spread over fewer than ten atoms. The optical permittivity is from r²SCAN in VASP.", "check_against_measurements": {"summary": "Barriers for holes were compared with 18 photoemission values from three groups, mostly of simple oxides on GaN. A change of insulator within one group's values was 0.63 eV off, against 1.03 eV for predicting no change, but among the metal oxides alone it was hardly better than predicting no change. Barriers for electrons failed the same check (1.6 eV off, no better than no change), and oxynitrides, the interface's own dipole and the other properties are unchecked.", "properties": {"barrier for holes": {"bar": "missed, with an error in a change of 0.63 eV, where 0.5 was allowed and predicting no change gives 1.03", "least_change_taken_as_resolved": "0.65 eV"}}, "failed": {"barrier for electrons": "an error in a change of 1.63 eV, against a bar of 0.50 and 1.60 for predicting no change"}}, "known_limit": "Against 12 measured cases on GaN and SiC, ten of this method's conduction edges were within about 0.8 eV, as often high as low. MgO's was about 3 eV too low, and that of an oxide of Al and Ti 1.5 eV too high. So a change in the barrier for electrons between insulators was no better than predicting none.", "caveats": ["By our own rule, a cell is partly crystallised if its cations' strongest Bragg peak is over half a perfect crystal's. Glassy ones have 0.15 to 0.4 of it, and some lie between.", "The hybrid's gaps of these glasses can miss those of real films by about 2 eV either way. Silica's is 9.9 eV against a measured 8.9 (Afanas'ev and Stesmans, 2000), and MgO's barriers on GaN are 2.3 eV for holes and 0.1 for electrons, against a measured 1.2 and 2.8 (Supardan and colleagues, 2019)."], "quench_ps": 13.8, "partly_crystallised": false, "density_g_cm3": 6.034, "optical_permittivity_zz": 3.71, "gap_ev": {"r2scan": 3.836, "hse06": 4.804, "dielectric_dependent_pbe0": 5.736, "dielectric_dependent_pbe0_with_vibrations": 5.512}, "cations": {"Al": {"anions_around": 4.357, "median_bond_angstrom": 1.796}, "Ta": {"anions_around": 5.571, "median_bond_angstrom": 1.968}}, "largest_force_left_ev_angstrom": 0.051, "structure_from_learned_potential": {"lattice_angstrom": [[11.344, 0.0, 0.0], [0.0, 11.344, 0.0], [0.0, 0.0, 11.344]], "sites_fractional": [["O", 0.5234, 0.3627, 0.7867], ["Al", 0.4409, 0.9179, 0.4182], ["Ta", 0.1581, 0.5239, 0.6289], ["O", 0.9992, 0.5581, 0.6369], ["Al", 0.8064, 0.4798, 0.0883], ["O", 0.8999, 0.3721, 0.0103], ["N", 0.1247, 0.2501, 0.0599], ["Al", 0.2372, 0.0186, 0.2606], ["O", 0.8763, 0.6162, 0.0836], ["O", 0.3133, 0.4137, 0.1358], ["Ta", 0.6949, 0.6415, 0.4035], ["O", 0.6614, 0.4818, 0.6389], ["O", 0.2037, 0.599, 0.7762], ["Ta", 0.4934, 0.9189, 0.7325], ["O", 0.9845, 0.4393, 0.217], ["O", 0.2704, 0.6181, 0.2633], ["O", 0.1393, 0.8536, 0.4686], ["O", 0.5318, 0.1137, 0.1027], ["O", 0.9393, 0.8683, 0.721], ["Ta", 0.21, 0.7336, 0.3698], ["O", 0.3762, 0.9198, 0.0471], ["O", 0.6445, 0.7905, 0.3768], ["Ta", 0.3034, 0.3141, 0.5409], ["O", 0.7707, 0.8993, 0.5313], ["O", 0.4715, 0.9177, 0.2606], ["N", 0.3742, 0.4828, 0.6221], ["O", 0.1753, 0.3688, 0.664], ["Ta", 0.2922, 0.2588, 0.0929], ["O", 0.4948, 0.3083, 0.2095], ["O", 0.775, 0.6733, 0.5479], ["O", 0.814, 0.6256, 0.295], ["Ta", 0.9602, 0.6948, 0.2091], ["Ta", 0.5379, 0.9512, 0.1172], ["Ta", 0.1585, 0.0199, 0.5092], ["O", 0.9256, 0.8471, 0.2449], ["O", 0.086, 0.7294, 0.1], ["O", 0.233, 0.6281, 0.5108], ["O", 0.8467, 0.034, 0.3608], ["Ta", 0.0741, 0.9347, 0.7934], ["O", 0.0372, 0.0597, 0.8901], ["Ta", 0.2318, 0.8459, 0.0635], ["O", 0.3503, 0.4292, 0.4095], ["O", 0.1364, 0.5122, 0.0347], ["O", 0.0974, 0.0396, 0.3303], ["N", 0.6577, 0.8689, 0.7578], ["O", 0.657, 0.2914, 0.4019], ["Ta", 0.9785, 0.4109, 0.3842], ["Al", 0.7891, 0.3714, 0.8934], ["O", 0.0053, 0.0613, 0.548], ["O", 0.953, 0.2539, 0.3954], ["Ta", 0.8271, 0.5127, 0.6474], ["Al", 0.6896, 0.8617, 0.9211], ["O", 0.3075, 0.0019, 0.405], ["O", 0.2084, 0.187, 0.4978], ["Ta", 0.789, 0.811, 0.6642], ["Ta", 0.5138, 0.5161, 0.7166], ["O", 0.8527, 0.4667, 0.4796], ["Al", 0.0415, 0.3878, 0.0746], ["O", 0.0547, 0.6549, 0.3402], ["O", 0.6944, 0.4108, 0.1624], ["Ta", 0.6129, 0.1658, 0.5179], ["Ta", 0.4131, 0.5947, 0.484], ["O", 0.9871, 0.6158, 0.8813], ["N", 0.5548, 0.5362, 0.3888], ["O", 0.2337, 0.8526, 0.2406], ["Ta", 0.1378, 0.6472, 0.9189], ["Al", 0.78, 0.0363, 0.1174], ["O", 0.6935, 0.9938, 0.9981], ["N", 0.4576, 0.2525, 0.4901], ["Al", 0.0591, 0.103, 0.0394], ["O", 0.9356, 0.0504, 0.1232], ["O", 0.4505, 0.9245, 0.5773], ["Ta", 0.4578, 0.2093, 0.7996], ["Al", 0.9654, 0.9946, 0.2688], ["O", 0.5015, 0.5998, 0.8561], ["Al", 0.2675, 0.5587, 0.1231], ["Al", 0.4431, 0.7213, 0.9322], ["Al", 0.8374, 0.643, 0.9155], ["O", 0.8483, 0.3888, 0.7531], ["O", 0.3818, 0.7595, 0.4208], ["O", 0.3062, 0.148, 0.211], ["O", 0.3423, 0.228, 0.6934], ["Al", 0.7168, 0.937, 0.3762], ["O", 0.1603, 0.0007, 0.0997], ["O", 0.6755, 0.2774, 0.9472], ["Ta", 0.5122, 0.3642, 0.3633], ["O", 0.4054, 0.8051, 0.8051], ["N", 0.3062, 0.6818, 0.0188], ["O", 0.1846, 0.9793, 0.6775], ["O", 0.6939, 0.9459, 0.2132], ["Al", 0.8924, 0.1334, 0.4737], ["O", 0.773, 0.1702, 0.559], ["O", 0.1189, 0.4327, 0.4603], ["O", 0.5915, 0.0251, 0.4286], ["O", 0.8179, 0.7902, 0.9381], ["O", 0.804, 0.6484, 0.7523], ["O", 0.562, 0.8061, 0.0012], ["O", 0.3811, 0.2384, 0.9523], ["Ta", 0.6311, 0.2633, 0.1075], ["O", 0.7516, 0.1792, 0.168], ["O", 0.7469, 0.5148, 0.9414], ["O", 0.4566, 0.0408, 0.8392], ["O", 0.5683, 0.1429, 0.6779], ["O", 0.5159, 0.6558, 0.5971], ["N", 0.1471, 0.8292, 0.9008]]}, "structure_after_r2scan": {"lattice_angstrom": [[11.365, -0.481, 0.031], [-0.481, 11.443, -0.033], [0.031, -0.033, 11.2]], "sites_fractional": [["O", 0.5585, 0.3866, 0.7741], ["Al", 0.4386, 0.9226, 0.4257], ["Ta", 0.149, 0.5165, 0.6175], ["O", 0.9943, 0.5546, 0.6371], ["Al", 0.8202, 0.4632, 0.0894], ["O", 0.8964, 0.3598, 0.9887], ["N", 0.1327, 0.2515, 0.0557], ["Al", 0.2374, 0.0175, 0.2603], ["O", 0.8686, 0.613, 0.0837], ["O", 0.3132, 0.4272, 0.1363], ["Ta", 0.6952, 0.6353, 0.4177], ["O", 0.6624, 0.4985, 0.5846], ["O", 0.1909, 0.5906, 0.7714], ["Ta", 0.498, 0.9333, 0.7408], ["O", 0.9581, 0.4279, 0.1958], ["O", 0.2645, 0.619, 0.2652], ["O", 0.1435, 0.8461, 0.4786], ["O", 0.5291, 0.1025, 0.1207], ["O", 0.9361, 0.8637, 0.7232], ["Ta", 0.2095, 0.7336, 0.3732], ["O", 0.3751, 0.92, 0.0538], ["O", 0.6601, 0.781, 0.3782], ["Ta", 0.3243, 0.3085, 0.5649], ["O", 0.7617, 0.905, 0.5435], ["O", 0.4738, 0.9041, 0.2699], ["N", 0.3883, 0.4919, 0.6264], ["O", 0.1742, 0.3655, 0.6486], ["Ta", 0.3014, 0.2705, 0.0985], ["O", 0.4829, 0.3055, 0.2077], ["O", 0.8034, 0.6854, 0.5463], ["O", 0.8106, 0.6157, 0.3032], ["Ta", 0.9511, 0.6943, 0.2119], ["Ta", 0.5387, 0.9418, 0.1253], ["Ta", 0.1619, 0.0154, 0.5131], ["O", 0.9243, 0.8458, 0.238], ["O", 0.0833, 0.7203, 0.1], ["O", 0.2369, 0.622, 0.5107], ["O", 0.8529, 0.0262, 0.3673], ["Ta", 0.0754, 0.9312, 0.7957], ["O", 0.0434, 0.054, 0.8925], ["Ta", 0.2267, 0.8415, 0.0634], ["O", 0.3493, 0.4168, 0.4199], ["O", 0.1283, 0.5073, 0.0286], ["O", 0.1004, 0.0315, 0.3363], ["N", 0.6525, 0.8719, 0.7649], ["O", 0.6565, 0.2952, 0.3884], ["Ta", 0.9602, 0.4036, 0.3708], ["Al", 0.775, 0.3653, 0.8837], ["O", 0.0114, 0.0581, 0.5545], ["O", 0.9574, 0.2465, 0.3909], ["Ta", 0.824, 0.518, 0.6405], ["Al", 0.6863, 0.8581, 0.9274], ["O", 0.3116, 0.0031, 0.4039], ["O", 0.2264, 0.179, 0.516], ["Ta", 0.7821, 0.8114, 0.6704], ["Ta", 0.5328, 0.5338, 0.7059], ["O", 0.8493, 0.4584, 0.4742], ["Al", 0.0368, 0.3739, 0.0596], ["O", 0.0502, 0.6587, 0.339], ["O", 0.6911, 0.4018, 0.155], ["Ta", 0.6224, 0.1732, 0.5131], ["Ta", 0.415, 0.5953, 0.4774], ["O", 0.9723, 0.6164, 0.876], ["N", 0.5447, 0.5387, 0.3741], ["O", 0.2303, 0.8515, 0.2438], ["Ta", 0.1268, 0.6429, 0.9134], ["Al", 0.7803, 0.0465, 0.1222], ["O", 0.6945, 0.9916, 0.003], ["N", 0.4704, 0.2557, 0.4999], ["Al", 0.0671, 0.0986, 0.0423], ["O", 0.9368, 0.0581, 0.1296], ["O", 0.4501, 0.9347, 0.5853], ["Ta", 0.4955, 0.2269, 0.8151], ["Al", 0.9659, 0.9921, 0.27], ["O", 0.5017, 0.6154, 0.8448], ["Al", 0.2578, 0.5627, 0.1209], ["Al", 0.4354, 0.7231, 0.9268], ["Al", 0.8236, 0.6375, 0.9183], ["O", 0.8196, 0.3877, 0.7373], ["O", 0.3822, 0.7614, 0.427], ["O", 0.2967, 0.1564, 0.2143], ["O", 0.3654, 0.2496, 0.7218], ["Al", 0.7149, 0.9346, 0.384], ["O", 0.158, 0.9946, 0.1028], ["O", 0.6547, 0.2615, 0.9321], ["Ta", 0.5117, 0.3649, 0.363], ["O", 0.4011, 0.8178, 0.8099], ["N", 0.2974, 0.685, 0.0145], ["O", 0.1904, 0.9792, 0.6814], ["O", 0.6943, 0.9514, 0.2204], ["Al", 0.9028, 0.1275, 0.4803], ["O", 0.7819, 0.1762, 0.5521], ["O", 0.0933, 0.4501, 0.4492], ["O", 0.5953, 0.0261, 0.4318], ["O", 0.8071, 0.7839, 0.9374], ["O", 0.7731, 0.6391, 0.7542], ["O", 0.5547, 0.8027, 0.0082], ["O", 0.4147, 0.2545, 0.9718], ["Ta", 0.6175, 0.2564, 0.1035], ["O", 0.7487, 0.1889, 0.1538], ["O", 0.7446, 0.4993, 0.9451], ["O", 0.472, 0.0581, 0.8475], ["O", 0.5821, 0.1594, 0.6798], ["O", 0.5372, 0.6667, 0.5763], ["N", 0.1438, 0.8243, 0.8987]]}, "run_times": ["r²SCAN and HSE06 on the channel's crystal in our DFT code (4 atoms): 11 s on 16 vCPUs (Intel Xeon).", "melt, quench and vibrations of the glass with PET-MAD, 6 runs (105 atoms): 2,579 to 3,092 s each on 4 vCPUs (AMD EPYC).", "r²SCAN relaxation of the glass in our DFT code, 6 runs (105 atoms): 155 to 717 s each on 16 vCPUs (AMD EPYC, Intel Xeon).", "levels of the glass in our DFT code, once with HSE06 and twice with dielectric-dependent PBE0, 6 runs (105 atoms): 257 to 639 s each on 16 vCPUs (AMD EPYC, Intel Xeon).", "melt and quench of the insulator on the channel with PET-MAD, 10 runs (291 atoms): 627 to 2,263 s each on 16 vCPUs (AMD EPYC, Intel Xeon).", "r²SCAN relaxation of the stack in our DFT code, 10 runs (381 atoms): 380 to 1,365 s each on 16 vCPUs (AMD EPYC, Intel Xeon)."]}